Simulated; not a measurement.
{"formula": "ScMg2Al", "space_group": "Pmmm", "property": "plasma frequency and Fermi velocity", "method": {"name": "r²SCAN", "program": "The DFT code and BoltzTraP2 26.3.1", "known_error": "In our tests on 28 metals, its plasma frequencies missed the measured ones by 13% in the median and were mostly too high, most of all in the magnets Fe and FeSn, at 1.7 and 2.6 times the measured."}, "notes": ["BoltzTraP2 interpolated the bands from 420 irreducible k-points. The sums over the Fermi surface are at 300 K, without spin–orbit coupling. The plasma frequency is Drude's, unscreened. All electrons are taken to have one mean free path λ, which isn't calculated. Correlations that make electrons heavier are left out."], "values": {"plasma_frequency_eV": 5.04, "rms_fermi_velocity_1e5_m_per_s": 6.84, "resistivity_times_mean_free_path_1e-16_ohm_m2": 13.8, "lowest_plasma_frequency_eV": 4.1, "highest_plasma_frequency_eV": 6.12, "resistivity_times_mean_free_path_along_best_axis_1e-16_ohm_m2": 9.46, "resistivity_times_mean_free_path_along_worst_axis_1e-16_ohm_m2": 19.8}, "structure": {"cell": {"a": 4.016, "b": 4.441, "c": 4.601}, "sites": [["Sc", "1a", 0, 0, 0], ["Mg", "1d", 0.5, 0, 0.5], ["Mg", "1g", 0, 0.5, 0.5], ["Al", "1f", 0.5, 0.5, 0]], "relaxed_in": "r²SCAN", "starting_structure": "a calculated one from the Alexandria database"}, "ground_state": {"method": "r²SCAN", "program": "dft", "energy_above_hull_meV_per_atom": 39, "magnetic_order": "none"}, "notes_on_the_results": {"notes": ["The plasma frequency is 6.12 eV along a, 4.69 along b and 4.10 along c, with a root mean square of 5.04. On their own k-mesh, these sums have 0.43 states per eV and atom at the Fermi level.", "The resistivity times λ is 9.46 × 10⁻¹⁶ Ω m² along a, 16.4 along b and 19.8 along c, with a harmonic mean of 13.8."]}, "run_times": {"this_property": ["r²SCAN single point with band energies, 3 runs (4 atoms, 504 k-points): from 8 s (bands at 164 k-points) to 11 s (bands at 320 k-points) on 4 vCPUs (AMD EPYC), summing to 30 s.", "BoltzTraP2, band interpolation and Boltzmann transport, 2 runs (4 atoms, 5 bands): 8 s (420 irreducible k-points) and 9 s (164 irreducible k-points) on 4 vCPUs (AMD EPYC).", "Together these used 3.1 vCPU-minutes."]}}